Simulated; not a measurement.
{"formula": "W", "space_group": "Im-3m", "property": "relaxed structure and ground state", "method": {"name": "vdW-DF2", "program": "VASP 6.6.1", "in_general": "The crystal is relaxed with density functional theory in VASP, a plane-wave PAW code, using vdW-DF2, a nonlocal van der Waals functional, with spin. DFT starts from a learned potential's guess (PET-MAD or PET-OMat) where that lies near the starting structure, and from the starting structure too where the guess goes far. A few collinear magnetic orders are tried wherever a moment survives, and the relaxation keeps the starting symmetry unless such an order lowers it. All this is at 0 K, for perfectly ordered crystals, without zero-point energy, spin–orbit coupling or a Hubbard U. VASP gives the energies, forces and stresses, and our own optimiser moves the atoms and the cell, with the stress corrected for the finite cutoff."}, "structure": {"cell": {"a": 3.241}, "sites": [["W", "2a", 0, 0, 0]], "relaxed_in": "vdW-DF2", "starting_structure": "a measured one from the Crystallography Open Database", "before_relaxation": {"space_group": "Im-3m", "cell": {"a": 3.165}, "sites": [["W", "2a", 0, 0, 0]]}}, "values": {"volume_Å3_per_atom": 17.03, "density_g_per_cm3": 17.93, "formation_energy_eV_per_atom": 0.0, "band_gap_eV": 0.0, "magnetic_order": "none"}, "measured": ["Measured at 298 K: a = 3.165 Å (Dubrovinsky and Saxena, Physics and Chemistry of Minerals, 1997; COD 9006486). The relaxed volume is 7.4% larger."], "notes_on_the_results": {"notes": ["Relaxed W: space group Im-3m, 1 atom in the primitive cell, 17.03 Å³ per atom, 17.93 g/cm³", "Neighbours: W has 14 W (8 at 2.81 and 6 at 3.24 Å).", "Formation energy: 0.000 eV per atom, from bcc W (space group Im-3m).", "Magnetism: no moments. No lower state came from starting with parallel or opposed spins.", "Band gap (vdW-DF2): none, so it is a metal. The density of states at the Fermi level, averaged over about 0.1 eV, is 0.45 per eV per atom."]}, "run_times": {"this_calculation": ["VASP, vdW-DF2 single point, 5 runs (light settings): from 10 s (1 atom, 14×14×14 k-mesh) to 33 s (2 atoms, 1,372 k-points, spin-polarised) on 16 vCPUs, summing to 1.7 min.", "The learned potential PET-OMat, finite-difference Hessian to precondition DFT's relaxation, 2 runs (1 atom): 13 s each on 4 vCPUs (AMD EPYC).", "VASP, vdW-DF2 relaxation, 2 runs (1 atom): 30 s (14×14×14 k-mesh, 2 steps) and 47 s (19×19×19 k-mesh, 3 steps) on 16 vCPUs.", "VASP, vdW-DF2 single point with band energies (1 atom, 14×14×14 k-mesh, bands at 232 k-points): 18 s on 16 vCPUs (Intel Xeon).", "Together these used 54 vCPU-minutes."]}}